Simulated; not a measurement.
{"formula": "LiHgPd2F8", "space_group": "C2/m", "property": "altermagnetism and spin splitting", "method": {"name": "r²SCAN", "program": "dft", "known_error": "Its classing of a given order agreed with a second analysis for all 137 antiferromagnets in our tests, so it is as sure as the calculated order and structure."}, "notes": ["These values belong to the calculated collinear order, which may well not be the real one, and another order would have others.", "The values leave out spin–orbit coupling.", "The remaining notes are on the crystal's structure and ground state.", "r²SCAN can choose the wrong magnetic order, or give one to a crystal that really has none."], "caution": "The crystal's structure or ground state is in some doubt; see the notes after the results.", "structure": {"cell": {"a": 6.908, "b": 6.549, "c": 7.109, "beta": 94.3}, "sites": [["Li", "2a", 0, 0, 0], ["Hg", "2c", 0, 0, 0.5], ["Pd", "4i", 0.4899, 0, 0.2347], ["F", "4i", 0.2973, 0, 0.0184], ["F", "4i", 0.3269, 0, 0.5346], ["F", "8j", 0.0071, 0.1998, 0.7702]], "relaxed_in": "r²SCAN", "starting_structure": "a calculated one from the Alexandria database"}, "values": {"is_altermagnet": false, "largest_spin_moment_within_a_sphere_μB": 0.31}, "ground_state": {"method": "r²SCAN", "program": "dft", "energy_above_hull_meV_per_atom": 60, "magnetic_order": "antiferromagnetic", "kind_of_order_is_decided_in_this_method": false}, "notes_on_the_results": {"notes": ["In the calculated order, spins are parallel out to 3.76 Å, and opposed in half of the Pd–Pd pairs at 4.76 Å and in half at 5.58 Å. The real crystal's pattern can be another.", "It isn't an altermagnet, since a translation takes one spin's atoms to the other's, which makes the two spins' bands the same at every k-point. None of the orders that were searched is one.", "The remaining notes are on the crystal's structure and ground state.", "The magnetic order is undecided, since the lowest states are too close to rank with confidence.", "The gap depends on the order: in r²SCAN and on the same k-points, another state, with a net moment of 1.0 μB per formula unit, has a gap that is 0.07 eV narrower.", "Without a U, the gap in r²SCAN of a compound with moments on an open d shell can be several times too narrow."]}}